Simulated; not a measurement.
{"formula": "Ga3O3N", "space_group": "Pm", "property": "band gap", "method": {"name": "HSE06, without phonons or spin–orbit coupling, but for the values that name the coupling", "program": "dft", "known_error": "In our tests on 31 oxides and halides of Zn, Cd, Ga, In, Ge, Sn or Sb, HSE06's gap was nearly always narrower than the measured one, by 0.55 eV on average."}, "notes": ["Coordinates of k are in the reciprocal axes of the conventional cell."], "caution": "The crystal's structure or ground state is in some doubt; see the notes after the results.", "structure": {"cell": {"a": 7.997, "b": 6.341, "c": 8.132, "beta": 119.36}, "sites": [["Ga", "1a", 0, 0, 0], ["Ga", "1a", 0.0713, 0, 0.6312], ["Ga", "1a", 0.4236, 0, 0.0553], ["Ga", "1b", 0.0693, 0.5, 0.6363], ["Ga", "1b", 0.4314, 0.5, 0.0562], ["Ga", "1b", 0.9988, 0.5, 0.9994], ["Ga", "2c", 0.2279, 0.2494, 0.3845], ["Ga", "2c", 0.5892, 0.2565, 0.814], ["Ga", "2c", 0.6665, 0.2565, 0.4621], ["O", "1a", 0.1624, 0, 0.8898], ["O", "1a", 0.5358, 0, 0.899], ["O", "1a", 0.8032, 0, 0.5138], ["O", "1b", 0.1658, 0.5, 0.8978], ["O", "2c", 0.158, 0.2482, 0.5826], ["O", "2c", 0.4946, 0.2449, 0.1962], ["O", "2c", 0.4975, 0.236, 0.5561], ["O", "2c", 0.8562, 0.2468, 0.8989], ["N", "1a", 0.1446, 0, 0.2557], ["N", "1b", 0.1533, 0.5, 0.2566], ["N", "1b", 0.5368, 0.5, 0.9005], ["N", "1b", 0.8054, 0.5, 0.5147]], "relaxed_in": "r²SCAN", "starting_structure": "a calculated one from the Alexandria database"}, "values": {"band_gap_eV": 2.56, "gap_type": "indirect", "valence_top_at": "zone-boundary point k = (0, 0, 0.5)", "conduction_bottom_at": "Γ", "least_direct_gap_eV": 2.59, "least_direct_gap_at": "Γ", "band_gap_with_spin_orbit_eV": 2.56}, "ground_state": {"method": "r²SCAN", "program": "dft", "energy_above_hull_meV_per_atom": 71, "band_gap_eV": 1.6, "magnetic_order": "none"}, "notes_on_the_results": {"notes": ["Spin–orbit coupling doesn't change the gap in r²SCAN on this structure, and so is taken not to change HSE06's.", "The remaining notes are on the crystal's structure and ground state.", "Another structure of this formula, one from the Materials Project in space group R-3m, lies 22 meV per atom below the crystal."]}, "run_times": {"this_property": ["HSE06 single point with band energies (28 atoms, 36 k-points, bands at 6 k-points): 2.0 min on 16 vCPUs (Intel Xeon).", "r²SCAN+SOC single point with band energies (28 atoms, 36 k-points, with a search for the band edges over many further k-points): 74 s on 16 vCPUs (AMD EPYC).", "Together these used 52 vCPU-minutes.", "Of these, the runs added for a study of the band edges with spin–orbit coupling (methods run: r²SCAN+SOC) used 20 vCPU-minutes.", "A calculation may also rest on runs that weren't added for it."]}}